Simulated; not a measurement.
{"formula": "SrLaAuTe2Se", "space_group": "Cmcm", "property": "Seebeck coefficient against doping and temperature", "of": {"carriers": "holes"}, "method": {"name": "Boltzmann equation at a constant relaxation time, on r²SCAN's bands with spin–orbit coupling and without rVV10", "program": "The DFT code and BoltzTraP2 26.3.1", "known_error": "In our only tests with gaps over 1 eV in r²SCAN, on three oxides and TiCoSb, whose gaps reach 2.2 eV, it fell short of all 14 measured coefficients, typically by a third. Our checks add no k-points between the lines that a note describes, so a value can occasionally be off by several times what they show, above all where many bands cross near an edge, as in a supercell."}, "notes": ["Each mass is that of one parabolic band with as many holes and the same conductivity or Seebeck coefficient. Those are of the holes alone, and count the undoped crystal's own among them.", "The values without an axis are for grains of all orientations side by side.", "While one sign of carrier conducts, the coefficient depends on how the relaxation time changes with energy, and not on its length. The second set of values has scattering in proportion to the density of states, which in doped crystals missed measurements by more, nearly always falling short, and sometimes had the wrong sign.", "Doping only moves the Fermi level in the static crystal's bands, which is crude at 10²¹ per cm³. Phonon drag and polarons are left out, and whether the crystal can be so doped or so heated isn't calculated.", "The remaining notes are on the crystal's structure and ground state.", "Without spin–orbit coupling, a narrow gap in r²SCAN+rVV10 of a compound of Sb, Te, Hg or Tl can be too wide as well as too narrow.", "With spin–orbit coupling a gap in r²SCAN+rVV10 is usually too narrow, so it needn't be nearer the real one than the gap without."], "caution": "Some of these results are doubtful; see the notes after them.", "structure": {"cell": {"a": 4.422, "b": 14.616, "c": 11.108}, "sites": [["Sr", "4c", 0, 0.2649, 0.25], ["La", "4a", 0, 0, 0], ["Au", "4c", 0, 0.5269, 0.25], ["Te", "8f", 0, 0.3476, 0.5652], ["Se", "4c", 0, 0.9178, 0.25]], "relaxed_in": "r²SCAN+rVV10", "starting_structure": "a calculated one from the Open Quantum Materials Database"}, "values": {"net_doping_per_cm3": [1e+18, 1e+19, 1e+20, 1e+21], "seebeck_coefficient_microvolt_per_K": {"300 K": [423, 240, 114, 32], "600 K": [560, 366, 192, 71], "900 K": [607, 438, 251, 106]}, "seebeck_coefficient_with_scattering_by_density_of_states_microvolt_per_K": {"300 K": [332, 149, 46, 0], "600 K": [455, 262, 104, 8], "900 K": [509, 335, 156, 25]}, "seebeck_coefficient_by_axis_microvolt_per_K": {"a": {"300 K": [412, 228, 109, 29], "600 K": [554, 359, 190, 64], "900 K": [597, 433, 247, 97]}, "b": {"300 K": [453, 267, 126, 39], "600 K": [583, 387, 206, 78], "900 K": [635, 454, 264, 110]}, "c": {"300 K": [412, 230, 103, 16], "600 K": [536, 342, 165, 74], "900 K": [572, 415, 230, 129]}}, "conductivity_over_relaxation_time_1e18_per_ohm_m_s": {"300 K": [0.047, 0.44, 3.6, 24], "600 K": [0.037, 0.36, 3.3, 23], "900 K": [0.031, 0.3, 2.9, 21]}, "conductivity_over_relaxation_time_by_axis_1e18_per_ohm_m_s": {"a": {"300 K": [0.073, 0.68, 5.0, 35], "600 K": [0.053, 0.52, 4.6, 32], "900 K": [0.044, 0.42, 4.0, 28]}, "b": {"300 K": [0.039, 0.38, 3.9, 31], "600 K": [0.037, 0.37, 3.7, 30], "900 K": [0.035, 0.34, 3.3, 27]}, "c": {"300 K": [0.029, 0.27, 2.1, 7.0], "600 K": [0.02, 0.2, 1.7, 7.6], "900 K": [0.015, 0.15, 1.3, 8.0]}}, "undoped_seebeck_coefficient_microvolt_per_K": {"600 K": -196, "900 K": -136}, "undoped_seebeck_coefficient_with_scattering_by_density_of_states_microvolt_per_K": {"600 K": -86, "900 K": -100}, "undoped_seebeck_coefficient_by_axis_microvolt_per_K": {"a": {"600 K": -238, "900 K": -208}, "b": {"600 K": 22, "900 K": 110}, "c": {"600 K": -373, "900 K": -285}}, "undoped_conductivity_over_relaxation_time_1e18_per_ohm_m_s": {"600 K": 0.00013, "900 K": 0.0081}, "undoped_conductivity_over_relaxation_time_by_axis_1e18_per_ohm_m_s": {"a": {"600 K": 0.0002, "900 K": 0.012}, "b": {"600 K": 0.00011, "900 K": 0.0068}, "c": {"600 K": 8.9e-05, "900 K": 0.0051}}, "undoped_carriers_of_each_sign_per_cm3": {"600 K": 1500000000000000.0, "900 K": 1.1e+17}, "fermi_level_below_the_valence_band_top_eV": {"300 K": [-0.06, 0.01, 0.11, 0.33], "600 K": [-0.19, -0.07, 0.07, 0.31], "900 K": [-0.36, -0.18, 0.01, 0.28]}, "conductivity_mass_in_electron_masses": {"300 K": [0.6, 0.63, 0.78, 1.2], "600 K": [0.77, 0.78, 0.85, 1.2], "900 K": [0.92, 0.93, 0.98, 1.3]}, "seebeck_mass_in_electron_masses": {"300 K": [0.58, 0.62, 0.91, 1.1], "600 K": [0.84, 0.86, 0.96, 1.2], "900 K": [1.0, 1.0, 1.1, 1.3]}, "highest_power_factor_over_relaxation_time_1e10_W_per_m_K2_s": {"300 K": 4.9, "600 K": 14, "900 K": 25}, "doping_at_that_power_factor_per_cm3": {"300 K": 2e+20, "600 K": 3e+20, "900 K": 5e+20}, "seebeck_coefficient_at_that_power_factor_microvolt_per_K": {"300 K": 94, "600 K": 130, "900 K": 137}, "with_a_coefficient_of_at_least_100_microvolt_per_K": {"highest_power_factor_over_relaxation_time_1e10_W_per_m_K2_s": {"300 K": 4.9}, "doping_at_that_power_factor_per_cm3": {"300 K": 1e+20}, "seebeck_coefficient_at_that_power_factor_microvolt_per_K": {"300 K": 101}}, "gap_of_these_bands_eV": 1.07}, "ground_state": {"method": "r²SCAN+rVV10", "program": "dft", "energy_above_hull_meV_per_atom": 73, "magnetic_order": "none"}, "notes_on_the_results": {"notes": ["The undoped crystal's own electrons and holes change the coefficient by 10 μV/K or more up to 10¹⁸ per cm³ at 900 K, and the second set's often at heavier doping and lower temperature too. Those values hang on the gap, and on giving electrons and holes the same relaxation time. r²SCAN usually makes a gap too narrow.", "The bands have a gap of 1.07 eV, against a gap of 1.20 eV without spin–orbit coupling. r²SCAN puts empty f bands too low and filled ones too high, so these results would be unreliable if the narrow f bands of La lay near a band edge, which this calculation doesn't tell.", "Within 0.3 eV of their top, the valence bands have maxima at Γ (one valley) and at Γ (one valley, 0.09 eV lower).", "The sums count the calculated bands' states within 1.2 eV of the band edges, with BoltzTraP2's limit on the Fermi function's argument (fd._FD_XMAX) set to 60. For the second set, our script finds the mean squared velocity at each energy in bins of 0.005 meV, on up to eight randomly shifted k-meshes.", "BoltzTraP2 interpolated the bands from 280 k-points that symmetry leaves distinct, and misses further points near the edges by about 1 meV. The crystal's lattice planes lie up to 11.1 Å apart, so each k-point near a band edge was put on a line of 12 across the zone, at right angles to those planes. As a check, the sums were repeated with lines of half as many, and with a Fourier series that is smoother from one line to the next, each time with other random shifts. That changes the given tables of Seebeck coefficients and conductivities by 5% or less, with a coefficient's size taken as at least 86 μV/K and at most 500.", "The undoped values hang on the gap, and the coefficient above all on the assumption that electrons and holes have the same relaxation time. At 600 K they hold only for a perfect crystal, since a real one's defects can outnumber so few carriers. At 300 K so few carriers cross the gap that they aren't given.", "The highest power factor is sought among the dopings of 10¹⁷ to 10²¹ per cm³ that give the coefficient the carriers' own sign, and leave the Fermi level within 0.5 eV of the gap. At 300 K its coefficient is under 100 μV/K in size, so the carriers' own conduction of heat would leave a poor thermoelectric."]}, "run_times": {"this_property": ["r²SCAN single point, 2 runs (12 atoms): 17 s (24 k-points) and 30 s (120 k-points) on 4 vCPUs (AMD EPYC).", "r²SCAN single point with band energies (12 atoms, 24 k-points, bands at 52 k-points): 10 s on 16 vCPUs (AMD EPYC).", "r²SCAN single point with band energies (12 atoms, 24 k-points, bands at 4 k-points): 16 s on 4 vCPUs (AMD EPYC).", "r²SCAN+SOC single point with band energies, 3 runs (12 atoms, 24 k-points): from 16 s (bands at 28 k-points) to 43 s (bands at 66 k-points) on 16 vCPUs, summing to 77 s.", "r²SCAN+SOC single point with band energies (12 atoms, 24 k-points, bands at 181 k-points): 5.0 min on 16 vCPUs (Intel Xeon).", "BoltzTraP2, band interpolation and Boltzmann transport, 3 runs (12 atoms, 10 bands): from 6 s (189 irreducible k-points) to 8 s (280 irreducible k-points) on 4 vCPUs (AMD EPYC), summing to 21 s.", "BoltzTraP2, band interpolation and search for valleys (12 atoms, 10 bands, 105 irreducible k-points): 3 s on 4 vCPUs (AMD EPYC).", "Together these used 1.8 vCPU-hours."]}}